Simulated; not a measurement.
{"formula": "SbSI", "space_group": "Pnma", "property": "band gap under pressure", "method": {"name": "r²SCAN+rVV10, from cells of slightly less and more volume with the shape and atoms relaxed, at 0 K", "program": "our DFT code", "known_error": "In our tests of r²SCAN on nine mostly stiff crystals without moments, the gap's dE/d ln V was on average 1.0 eV from the measured one and its dE/dP 7 meV per GPa, though a soft crystal's error per GPa can be many times that."}, "notes": ["Its molecules, chains or layers are only weakly bound to one another, so the modulus, and any slope per GPa, is rough.", "The slopes leave out spin–orbit coupling, which can change them.", "The remaining notes are on the crystal's structure and ground state.", "The gap in r²SCAN+rVV10 is typically 20 to 30% too narrow, by our tests.", "With spin–orbit coupling a gap in r²SCAN+rVV10 is usually too narrow, so it needn't be nearer the real one than the gap without."], "caution": "Some of these results are doubtful; see the notes after them.", "structure": {"cell": {"a": 8.635, "b": 4.087, "c": 10.226}, "sites": [["Sb", "4c", 0.1172, 0.25, 0.1241], ["S", "4c", 0.3458, 0.25, 0.455], ["I", "4c", 0.0094, 0.25, 0.673]], "relaxed_in": "r²SCAN+rVV10", "starting_structure": "a calculated one from the Materials Project"}, "values": {"gap_slope_with_pressure_meV_per_GPa": null, "gap_slope_with_log_volume_eV": null, "least_direct_gap_slope_with_log_volume_eV": 0.92, "hydrostatic_bulk_modulus_GPa": 20.1}, "ground_state": {"method": "r²SCAN+rVV10", "program": "our DFT code", "energy_above_hull_meV_per_atom": 0, "band_gap_eV": 1.88, "band_gap_with_spin_orbit_eV": 1.66, "magnetic_order": "none"}, "repeats": [{"of": "a calculation under pressure", "report": ["Where the record gives no value, any figure that this repeat has for it isn't a value either.", "This is VASP's calculation of the response to pressure, in r²SCAN+rVV10, after the crystal was relaxed again.", "Under pressure: with 2% less and more volume (steps of 0.02 in ln V), and the shape and atoms relaxed, the pressure changes by +0.44 and −0.35 GPa, which is a bulk modulus of 19.7 GPa.", "The r²SCAN+rVV10 gap changes by −18 meV when squeezed and by +9 meV when stretched, so dE/d ln V is 0.69 eV and dE/dP is −35.1 meV per GPa.", "The least direct gap changes by −19 meV when squeezed and by +18 meV when stretched, so its dE/d ln V is 0.93 eV and its dE/dP is −47.0 meV per GPa.", "To allow for noise, this repeat takes a kink 1.5 times as large as a first run would. It may leave a strained cell's shape less fully relaxed, and doesn't refine its search for the band edges."], "run_times": {"this_calculation": ["The learned potential PET-OMat, finite-difference Hessian to precondition DFT's relaxation, 4 runs (12 atoms): 10 to 13 s each on 4 vCPUs (AMD EPYC), summing to 45 s."]}}], "notes_on_the_results": {"notes": ["With 2% less and more volume (steps of 0.02 in ln V), and the shape and atoms relaxed, the pressure changes by +0.44 and −0.37 GPa, which is a bulk modulus of 20.1 GPa. Each 1% of volume changes a by 0.47%, b by 0.12% and c by 0.41%.", "The r²SCAN+rVV10 gap changes by −22 meV when squeezed and by +9 meV when stretched. Those make no single slope, as the top of the valence bands moves to another k-point when stretched. The squeezed side alone gives a dE/d ln V of 1.12 eV and the stretched side 0.47, and neither counts as a result.", "The least direct gap changes by −18 meV when squeezed and by +18 meV when stretched, so its dE/d ln V is 0.92 eV and its dE/dP is −45.9 meV per GPa.", "A slope of under 1 eV in the volume is within the method's error, so even its sign is unsure.", "The remaining notes are on the crystal's structure and ground state.", "The crystal's relaxation began in space group Pna2_1 with 12 atoms in the primitive cell, and ended within 0.03 Å of the higher symmetry of space group Pnma.", "Only estimates put some other structures of this formula higher, so one may still be lower. They rest on stored DFT results in our DFT code's r²SCAN, shifted by a fit to the scale of our DFT code's r²SCAN+rVV10. Only the shift depends on structures that a learned potential relaxed."]}, "run_times": {"this_property": ["Our DFT code, r²SCAN+rVV10 relaxation in a fixed cell, 6 runs (12 atoms, 120 k-points): from 14 s (4 steps) to 26 s (6 steps) on 16 vCPUs (AMD EPYC), summing to 1.9 min.", "Our DFT code, r²SCAN+rVV10 single point with band energies, 3 runs (12 atoms, 36 k-points, bands at 43 k-points): 8 to 9 s each on 16 vCPUs (AMD EPYC), summing to 25 s.", "Together these used 37 vCPU-minutes."]}}